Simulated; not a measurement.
{"formula": "RbK3Tl4Br8", "space_group": "R-3m", "property": "orbital make-up of the electronic states", "method": {"name": "r²SCAN+rVV10, with Löwdin's projections of the states", "program": "our DFT code", "known_error": "In our tests on 61 crystals, our DFT code and VASP agreed within 0.05 eV on a centre and 1 point on a share nine times in ten, but another choice of orbitals often changes a share by 10 to 60% of itself, and typically moves a centre by 0.1 eV, or by 0.3 for an early metal's d and 0.7 for a metal's p."}, "notes": ["Our DFT code projects the states on free atoms' orbitals, made orthogonal by Löwdin's method, and our own script averages over energy, so counts and shares are approximate.", "A shell's centre is the mean energy of the middle 80% of its filled states, over all its element's atoms, and its marks are the means around their 10% and 90% points. Its count includes its share of the bonds, so a formally empty shell has one too.", "Energies are from the valence-band top, and states are counted down to −17 eV. A shell may have gaps between its marks, so its centre is a mean and needn't be a level. Weight in a distant band can pull a mark far out, and the centre too.", "The shares of the highest filled and the lowest empty state are means over any states that are degenerate with them. Those within 0.3 eV can differ, since a flatter band nearby can outweigh that state.", "The rest of the states lies in shells that aren't named, such as most elements' outer s, or in no orbital, as between the atoms. Most metals' empty p shells aren't projected on, so their neighbours' counts and shares take in part of that weight.", "These states are calculated without spin–orbit coupling, which would split Br 4p, Rb 4p and Tl 6p.", "The remaining notes are on the crystal's structure and ground state.", "Without spin–orbit coupling, the gap in r²SCAN+rVV10 of a halide of Tl or Pb is typically about 10% too narrow.", "With spin–orbit coupling a gap in r²SCAN+rVV10 is usually too narrow, so it needn't be nearer the real one than the gap without."], "structure": {"cell": {"a": 9.328, "c": 23.074}, "sites": [["Rb", "3a", 0, 0, 0], ["K", "9e", 0.5, 0, 0], ["Tl", "3b", 0, 0, 0.5], ["Tl", "9d", 0.5, 0, 0.5], ["Br", "6c", 0, 0, 0.2522], ["Br", "18h", 0.1638, 0.8362, 0.5842]], "relaxed_in": "r²SCAN+rVV10", "starting_structure": "a calculated one from the Alexandria database"}, "values": {"filled_shells": {"Rb 4p": {"electrons_per_atom": 6.0, "centre_eV": -9.44, "lower_mark_eV": -9.5, "upper_mark_eV": -9.4}, "K 3p": {"electrons_per_atom": 6.0, "centre_eV": -12.32, "lower_mark_eV": -12.5, "upper_mark_eV": -12.3}, "Tl 6s": {"electrons_per_atom": 2.0, "centre_eV": -3.37, "lower_mark_eV": -4.3, "upper_mark_eV": -0.3}, "Tl 6p": {"electrons_per_atom": 0.8, "centre_eV": null, "lower_mark_eV": null, "upper_mark_eV": -1.4}, "Br 4p": {"electrons_per_atom": 5.6, "centre_eV": -1.4, "lower_mark_eV": -2.5, "upper_mark_eV": -0.6}}, "shares_within_0.3_eV_of_the_valence_band_top_percent": {"Br 4p": 71, "Tl 6s": 27, "the rest": 2}, "shares_within_0.3_eV_of_the_conduction_band_bottom_percent": {"Tl 6p": 65, "Br 4p": 2, "the rest": 33}, "shares_of_the_highest_filled_state_percent": {"Br 4p": 71, "Tl 6s": 27, "the rest": 2}, "shares_of_the_lowest_empty_state_percent": {"Tl 6p": 62, "the rest": 38}}, "ground_state": {"method": "r²SCAN+rVV10", "program": "our DFT code", "energy_above_hull_meV_per_atom": 22, "magnetic_order": "none"}, "notes_on_the_results": {"notes": ["Part of Tl 6p lies far down, among the s bands, which pull its lower mark down to −13.7 eV, and can pull its centre too, which comes out at −3.53 eV, so neither is given as a value.", "The highest energy at which Rb 4p holds most of the states is −9.41 eV, and the next band begins 5.00 eV above that. The highest energy at which K 3p holds most of the states is −12.21 eV, and the next band begins 2.30 eV above that."]}, "run_times": {"this_property": ["Our DFT code, r²SCAN+rVV10 single point with density of states (16 atoms, 4×4×4 k-mesh, 8×8×8 k-mesh for the density of states): 41 s on 16 vCPUs (Intel Xeon)."]}}